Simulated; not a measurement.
{"material": "amorphous SiO₂/largely crystalline HfO₂ with an oxide layer of Ac, at 10.9×10¹⁴ cations/cm²", "family": "thinner and thicker dipole layers between amorphous silica and largely crystalline hafnia", "design": {"dopant": "Ac", "codopant": null, "share": 50, "cations": 12}, "added_cations_1e14_per_cm2": {"Ac": 10.88}, "method": "Learned potentials made this structure. NEP89 quenched the two films, and PET-MAD relaxed them, and then, with every mass set to 25 u, melted the middle of the stack at 5000 K, held it at 3200 K for 4.5 ps, cooled it to 1400 K in 9 ps and then to 100 K, and relaxed it. r²SCAN at 500 eV (PAW, Γ point, dipole correction) then relaxed it for up to 12 steps, towards 0.12 eV/Å. Atoms tagged 0 stayed where the potentials put them, and those tagged 2 moved as one body. The undoped stacks' and crystalline oxides' values were calculated beforehand in the DFT code, with the same PAW files. A threshold shift is the vacuum step of a blank, which is the same stack with a layer of HfO₂, less this stack's. The blank's layer has as many cations as this one. What HSE06 adds to the blank is taken from a blank with eight. No cell was tested for whether bonds still join the silica to the hafnia.", "check_against_measurements": "At this dose the method failed its check. With La, Al and Y, mean shifts from the blank were 0.37 V off, where predicting no shift gives 0.29, though the three came out in the measured order. From the stack with no layer, which wasn't the check's zero, they were 0.20 V off. The measured values were interpolated or scaled from other doses, and the other elements and quantities are unchecked at this one. No measured shift was compared for Ac.", "limits": "There is no silicon channel, gate metal or fixed charge, and the layer was put at the interface by hand. The potentials have no explicit long-range electrostatics. PET-MAD's energies favour large dipoles more than r²SCAN's do, so it probably exaggerates differences between layers. The slab's free faces can set its gap. The melt's height is fixed by an assumed volume for each oxide, which the added thickness mostly repeats.", "note": "This is one small glass. Its step scatters from glass to glass by 0.6 to 1.2 V, depending on the layer, so only the mean of many is a prediction. A state's shares are as the DFT code divides it among the atoms, and another division would give other shares.", "zero_of_the_shifts": "The blank only adds HfO₂ to HfO₂, which should shift nothing, yet its vacuum step lies 0.41 ± 0.05 V from that of the stack with no layer, for an unknown cause. So the zero of these shifts is unsure by about that much, and those from the blank were mostly more negative than the measured ones.", "threshold_shift_of_all_cells_V": {"mean": -0.761, "standard_error": 0.081, "cells": 127, "mean_from_the_stack_with_no_layer": -0.349}, "r2SCAN": {"vacuum_step_hafnia_less_silica_eV": -0.888, "slab_gap_eV": 3.899, "highest_filled_state_shares": {"Si": 0.01, "O": 0.94, "Hf": 0.01, "Ac": 0.04}, "lowest_empty_state_shares": {"Si": 0.0, "O": 0.4, "Hf": 0.6, "Ac": 0.0}, "threshold_shift_V": -1.188, "largest_force_left_eV_per_angstrom": 0.144, "dopants": {"Ac": {"effective_coordination_number": 5.78, "oxygen_bond_angstrom": 2.535, "share_of_its_oxygens_on_Si": 0.62, "share_of_its_oxygens_on_Hf": 0.38}}, "Si_O_Si_bridges": 36, "oxygens_on_one_Si": 24, "O_O_bonds": 0}, "structure_from_the_learned_potentials": {"cell_angstrom": [10.5, 10.5, 32.0], "elements": "Si Si Si O O Si O Si O O O O O Si O Si O Si O O O Si O O Si O O O O O Si Si Si O Si Si O Si O O O O Si O Si O O O O O Si Si O O O Si Si O O O Si O O Si O O O O O O O O Hf O O O Hf O O O O O O O O O O O Hf Hf O O O O Hf O Hf Hf Hf Hf Hf O O O O Hf O Hf O Hf Hf O O O O Hf O O Hf O Hf Hf Hf O O Hf Hf O Hf Hf O O O O Hf O O O O O O O O O O Ac O Ac Ac Ac O Ac O O O Ac O O O O Ac Ac Ac O O Ac O Ac O O O O Ac O", "tags": "100000100111101010100010000011111100110000011010001111111110111101101000122212212212222111111221112121211212122211211122211221112212212111221221111111111111111111111111111111", "positions_angstrom": [[4.701, 7.617, 11.694], [4.351, 6.326, 9.018], [2.448, 8.462, 8.169], [2.838, 4.144, 6.329], [7.627, 9.33, 5.471], [5.653, 1.527, 7.918], [5.252, 0.688, 9.245], [7.677, 0.293, 6.166], [6.146, 0.677, 6.599], [8.835, 1.547, 10.053], [1.752, 4.631, 16.938], [4.124, 6.336, 10.64], [3.706, 7.545, 12.935], [7.079, 5.138, 6.271], [6.206, 4.334, 13.068], [1.261, 4.443, 6.579], [1.622, 3.817, 13.941], [0.442, 7.311, 6.52], [4.598, 8.976, 10.756], [1.574, 8.473, 6.785], [0.241, 3.421, 5.778], [9.214, 2.897, 6.094], [7.521, 3.94, 10.676], [8.537, 1.519, 5.435], [8.112, 7.9, 6.101], [5.745, 7.101, 8.859], [7.882, 7.853, 7.722], [10.353, 6.924, 7.97], [2.346, 4.317, 10.612], [1.485, 2.154, 9.44], [9.907, 7.038, 9.546], [0.699, 8.883, 10.81], [1.591, 6.232, 16.791], [0.28, 6.268, 10.608], [7.291, 6.694, 8.711], [4.309, 4.074, 7.007], [0.705, 0.015, 10.793], [7.404, 9.387, 14.807], [3.362, 9.729, 8.517], [4.557, 2.524, 7.32], [8.149, 4.062, 5.71], [8.451, 0.153, 7.583], [8.473, 1.536, 8.452], [0.799, 8.388, 12.323], [4.128, 10.199, 9.854], [7.405, 5.312, 7.863], [1.717, 8.357, 9.643], [3.285, 7.091, 8.083], [7.002, 2.208, 8.522], [9.685, 7.836, 5.667], [4.61, 0.896, 17.891], [8.831, 3.039, 10.9], [8.337, 6.55, 9.904], [2.02, 6.693, 15.239], [10.191, 3.766, 10.42], [1.249, 0.631, 15.267], [1.741, 1.249, 10.741], [9.749, 8.591, 10.105], [8.266, 8.529, 13.675], [4.376, 4.826, 8.442], [2.378, 2.527, 13.372], [8.442, 9.365, 16.106], [3.918, 2.837, 12.978], [1.154, 3.765, 9.684], [0.984, 4.418, 8.198], [3.258, 0.694, 10.777], [2.471, 1.255, 14.365], [9.368, 2.627, 7.692], [8.894, 2.61, 12.454], [7.318, 6.586, 5.537], [1.026, 5.926, 5.941], [5.529, 4.662, 6.082], [1.231, 9.833, 22.486], [3.845, 6.387, 24.743], [6.332, 1.141, 26.502], [3.845, 9.887, 24.744], [6.694, 3.138, 22.45], [6.375, 6.388, 24.545], [1.128, 6.383, 24.566], [2.595, 5.828, 21.166], [6.332, 4.639, 26.499], [3.533, 1.134, 26.563], [7.97, 10.146, 21.262], [8.772, 8.135, 26.565], [1.087, 4.634, 26.522], [6.332, 8.144, 26.495], [9.102, 2.88, 24.751], [7.637, 4.929, 22.119], [6.349, 9.689, 22.411], [5.512, 5.242, 17.973], [8.177, 2.501, 21.337], [7.647, 7.941, 22.404], [2.317, 8.3, 21.906], [6.374, 9.894, 24.541], [2.384, 6.384, 26.146], [5.148, 8.114, 22.922], [1.199, 6.537, 22.383], [7.953, 2.521, 17.839], [10.22, 1.132, 25.045], [9.376, 1.056, 20.688], [7.625, 9.886, 26.13], [5.431, 2.916, 20.929], [1.129, 9.886, 24.565], [5.327, 4.718, 16.163], [3.955, 4.477, 18.949], [2.384, 2.883, 26.145], [5.347, 6.269, 20.678], [10.217, 4.632, 25.048], [0.381, 4.585, 22.758], [7.625, 6.385, 26.132], [2.384, 9.885, 26.146], [9.101, 9.883, 24.748], [0.08, 9.823, 20.781], [5.565, 1.148, 22.835], [6.377, 2.884, 24.542], [1.18, 2.744, 22.381], [2.875, 3.059, 21.352], [8.822, 0.934, 18.813], [7.625, 2.882, 26.131], [3.532, 8.134, 26.562], [4.963, 4.637, 25.026], [4.124, 4.603, 20.936], [6.321, 6.433, 22.449], [1.129, 2.879, 24.563], [3.848, 2.886, 24.747], [9.153, 8.314, 21.114], [4.181, 1.297, 21.232], [10.42, 8.195, 22.954], [4.962, 8.138, 25.024], [4.964, 1.137, 25.025], [0.306, 2.586, 20.551], [1.088, 8.136, 26.523], [8.771, 4.632, 26.563], [6.221, 1.233, 17.955], [10.218, 8.135, 25.048], [5.039, 9.936, 20.883], [10.432, 1.132, 22.83], [3.732, 1.239, 19.269], [1.088, 1.136, 26.522], [8.774, 1.131, 26.564], [5.131, 4.658, 22.88], [9.102, 6.384, 24.753], [3.531, 4.636, 26.56], [7.954, 2.866, 15.927], [7.114, 4.209, 18.659], [5.69, 2.798, 14.903], [0.826, 1.767, 16.342], [3.674, 7.962, 19.782], [5.084, 3.735, 11.151], [8.997, 0.253, 12.518], [9.951, 5.857, 13.854], [10.363, 8.15, 14.999], [3.923, 1.824, 16.782], [9.702, 3.534, 18.069], [7.159, 0.356, 14.148], [9.134, 4.784, 20.096], [6.099, 8.693, 15.413], [1.479, 2.045, 12.096], [10.389, 6.668, 20.903], [2.552, 0.835, 22.335], [1.898, 2.744, 18.261], [10.188, 3.997, 15.497], [1.686, 5.941, 12.524], [5.457, 7.214, 18.014], [1.78, 9.7, 15.816], [7.083, 9.118, 18.051], [4.506, 9.768, 17.771], [7.964, 5.9, 12.49], [8.257, 7.631, 19.532], [2.53, 7.16, 17.745], [10.485, 0.269, 14.296], [10.478, 6.486, 16.816], [3.804, 8.326, 15.706], [6.225, 7.295, 11.922]]}, "structure_after_r2SCAN": {"cell_angstrom": [10.5, 10.5, 32.0], "elements": "Si Si Si O O Si O Si O O O O O Si O Si O Si O O O Si O O Si O O O O O Si Si Si O Si Si O Si O O O O Si O Si O O O O O Si Si O O O Si Si O O O Si O O Si O O O O O O O O Hf O O O Hf O O O O O O O O O O O Hf Hf O O O O Hf O Hf Hf Hf Hf Hf O O O O Hf O Hf O Hf Hf O O O O Hf O O Hf O Hf Hf Hf O O Hf Hf O Hf Hf O O O O Hf O O O O O O O O O O Ac O Ac Ac Ac O Ac O O O Ac O O O O Ac Ac Ac O O Ac O Ac O O O O Ac O", "tags": "100000100111101010100010000011111100110000011010001111111110111101101000122212212212222111111221112121211212122211211122211221112212212111221221111111111111111111111111111111", "positions_angstrom": [[4.744, 7.563, 11.664], [4.351, 6.326, 9.018], [2.448, 8.462, 8.169], [2.838, 4.144, 6.329], [7.627, 9.33, 5.471], [5.653, 1.527, 7.918], [5.293, 0.636, 9.214], [7.677, 0.293, 6.166], [6.146, 0.677, 6.599], [8.863, 1.511, 10.037], [1.854, 4.505, 16.947], [4.056, 6.372, 10.613], [3.797, 7.526, 12.944], [7.079, 5.138, 6.271], [6.421, 4.225, 13.128], [1.261, 4.443, 6.579], [1.882, 3.719, 13.862], [0.442, 7.311, 6.52], [4.72, 8.943, 10.745], [1.574, 8.473, 6.785], [0.241, 3.421, 5.778], [9.214, 2.897, 6.094], [7.679, 3.936, 10.664], [8.537, 1.519, 5.435], [8.112, 7.9, 6.101], [5.745, 7.101, 8.859], [7.882, 7.853, 7.722], [10.353, 6.924, 7.97], [2.4, 4.345, 10.594], [1.659, 2.154, 9.376], [9.907, 7.017, 9.555], [0.735, 8.885, 10.757], [1.701, 6.105, 16.87], [0.22, 6.228, 10.647], [7.291, 6.694, 8.711], [4.309, 4.074, 7.007], [0.746, 0.013, 10.63], [7.527, 9.318, 14.741], [3.362, 9.729, 8.517], [4.557, 2.524, 7.32], [8.149, 4.062, 5.71], [8.451, 0.153, 7.583], [8.473, 1.536, 8.452], [0.839, 8.436, 12.275], [4.184, 10.147, 9.847], [7.405, 5.312, 7.863], [1.743, 8.29, 9.632], [3.285, 7.091, 8.083], [7.002, 2.208, 8.522], [9.685, 7.836, 5.667], [4.85, 0.698, 17.828], [8.944, 2.991, 10.912], [8.331, 6.567, 9.896], [2.032, 6.586, 15.32], [10.304, 3.669, 10.398], [1.489, 0.487, 15.166], [1.822, 1.213, 10.672], [9.778, 8.586, 10.066], [8.374, 8.437, 13.619], [4.376, 4.826, 8.442], [2.574, 2.407, 13.252], [8.574, 9.343, 16.032], [4.104, 2.663, 12.8], [1.248, 3.743, 9.668], [0.984, 4.418, 8.198], [3.302, 0.591, 10.785], [2.678, 1.11, 14.22], [9.368, 2.627, 7.692], [9.054, 2.565, 12.456], [7.318, 6.586, 5.537], [1.026, 5.926, 5.941], [5.529, 4.662, 6.082], [1.719, 9.64, 22.392], [4.413, 6.188, 24.664], [6.901, 0.942, 26.424], [4.414, 9.687, 24.666], [7.252, 3.002, 22.315], [6.943, 6.188, 24.467], [1.696, 6.184, 24.488], [3.037, 5.588, 21.12], [6.9, 4.439, 26.421], [4.101, 0.934, 26.484], [8.519, 9.962, 21.277], [9.34, 7.936, 26.487], [1.655, 4.434, 26.444], [6.9, 7.944, 26.417], [9.67, 2.681, 24.672], [8.079, 4.772, 21.773], [6.848, 9.509, 22.319], [5.689, 5.03, 17.796], [8.757, 2.196, 21.472], [8.126, 7.736, 22.302], [2.758, 8.054, 21.866], [6.942, 9.695, 24.463], [2.952, 6.185, 26.067], [5.661, 7.935, 22.855], [1.614, 6.293, 22.275], [8.19, 2.321, 17.76], [10.788, 0.933, 24.967], [9.848, 0.882, 20.536], [8.193, 9.686, 26.052], [5.966, 2.74, 20.817], [1.697, 9.686, 24.486], [5.409, 4.52, 16.018], [4.253, 4.228, 18.918], [2.952, 2.683, 26.067], [5.752, 6.103, 20.611], [10.785, 4.432, 24.97], [0.865, 4.377, 22.76], [8.193, 6.186, 26.054], [2.952, 9.685, 26.068], [9.67, 9.684, 24.67], [0.573, 9.654, 20.687], [6.048, 0.943, 22.779], [6.945, 2.684, 24.464], [1.633, 2.558, 22.28], [3.467, 2.886, 21.581], [9.036, 0.716, 18.764], [8.193, 2.682, 26.053], [4.1, 7.935, 26.483], [5.532, 4.437, 24.948], [4.595, 4.404, 20.876], [6.81, 6.223, 22.33], [1.697, 2.679, 24.485], [4.416, 2.686, 24.668], [9.643, 8.178, 21.075], [4.7, 1.119, 21.161], [10.883, 8.004, 22.886], [5.53, 7.939, 24.946], [5.533, 0.937, 24.947], [0.928, 2.22, 20.427], [1.656, 7.936, 26.444], [9.339, 4.432, 26.485], [6.456, 1.042, 17.832], [10.786, 7.935, 24.969], [5.612, 9.771, 20.748], [10.98, 0.918, 22.815], [4.093, 1.106, 19.249], [1.657, 0.937, 26.444], [9.343, 0.932, 26.486], [5.656, 4.492, 22.827], [9.67, 6.185, 24.675], [4.099, 4.437, 26.482], [8.169, 2.62, 15.861], [7.36, 4.091, 18.388], [5.872, 2.514, 14.797], [1.09, 1.634, 16.233], [4.037, 7.771, 19.738], [5.278, 3.89, 11.203], [9.165, 0.172, 12.475], [10.118, 5.788, 13.887], [10.499, 8.098, 15.028], [4.133, 1.572, 16.7], [9.942, 3.285, 17.949], [7.252, 0.268, 14.049], [9.433, 5.25, 19.242], [6.229, 8.63, 15.36], [1.55, 1.971, 12.043], [10.821, 6.494, 20.799], [3.07, 0.543, 22.162], [2.224, 2.561, 18.169], [10.398, 3.747, 15.373], [1.766, 5.907, 12.52], [5.74, 6.995, 17.895], [1.995, 9.561, 15.745], [7.3, 9.055, 18.025], [4.725, 9.57, 17.78], [8.14, 5.882, 12.512], [8.723, 7.599, 19.434], [2.734, 6.954, 17.802], [10.674, 0.144, 14.257], [10.593, 6.384, 17.111], [3.99, 8.088, 15.717], [6.219, 7.025, 11.799]]}, "run_times": ["melt and quench of 2 cells with the learned potential PET-MAD, 64 runs (174 atoms): 2,699 to 5,147 s each on 4 vCPUs (AMD EPYC, Intel Xeon).", "r²SCAN relaxation, 128 runs (174 atoms): 419 to 4,135 s each on 16 vCPUs (AMD EPYC, Intel Xeon).", "a step, with no result as it stopped with an error, 8 runs: 7 to 9 s each on 16 vCPUs (AMD EPYC, Intel Xeon)."]}